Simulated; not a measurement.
{"formula": "LaY2Sn", "space_group": "Cmcm", "property": "Bader charges", "method": {"name": "r²SCAN, with Bader's analysis of the density", "program": "our DFT code", "known_error": "In our tests on over 100 crystals, our DFT code's and VASP's mean charges of an element differed by 0.01 e in the median, and by about 0.3 e at most, in perchlorates, where our DFT code's match a calculation with all the electrons."}, "notes": ["A Bader charge is not an oxidation state: in a salt it's usually smaller, and in an alloy it also counts how the atoms share the space.", "Our own script averages the atoms' charges, and gives any maximum of the density on a bond between two like atoms of a non-metal or metalloid to those atoms.", "Electrons between the atoms, as in an electride, count as an atom's unless the density has a maximum there.", "The values leave out spin–orbit coupling.", "The remaining notes are on the crystal's structure and ground state.", "r²SCAN can give a metal moments that are too large, or that the real one lacks, and can choose the wrong order."], "caution": "Some of these results are doubtful; see the notes after them.", "values": {"mean_charges_e": {"La": 1.26, "Y": null, "Sn": -2.26}, "mean_basin_volumes_Å3": {"La": 29.0, "Y": 26.4, "Sn": 46.8}, "electrons_outside_the_atoms_per_formula_unit": null}, "structure": {"cell": {"a": 4.724, "b": 23.015, "c": 4.821}, "sites": [["La", "4c", 0, 0.1955, 0.25], ["Y", "4c", 0, 0.5657, 0.25], ["Y", "4c", 0, 0.9412, 0.25], ["Sn", "4c", 0, 0.3416, 0.25]], "relaxed_in": "r²SCAN", "starting_structure": "a calculated one from the Alexandria database"}, "ground_state": {"method": "r²SCAN", "program": "our DFT code", "energy_above_hull_meV_per_atom": 49, "magnetic_order": "ferromagnetic"}, "notes_on_the_results": {"notes": ["The density has maxima away from the nuclei, whose 0.24 electrons per formula unit belong to no atom.", "Some are so faint that a small change of the density could remove them. Y has +0.62 e with them and about +0.50 without, so its charge is not settled."]}, "run_times": {"this_property": ["Our DFT code, r²SCAN single point with Bader charges (16 atoms, 200 k-points, spin-polarised): 3.2 min on 16 vCPUs (AMD EPYC)."]}}